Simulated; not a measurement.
{"formula": "Sr5CaO6", "space_group": "C2/m", "property": "Raman spectrum", "method": {"name": "harmonic modes at Γ, from force constants, Born charges and Raman tensors by perturbation theory in r²SCAN, with Placzek's formula for a powder's areas at 532 nm and 300 K, off resonance", "program": "The DFT code, with our own scripts for the modes, their symmetries and their areas", "known_error": "In our tests on 40 insulators, half of 110 measured Raman lines were met within 1.4%, and nine in ten within 7%; the line of largest area was the one that is measured strongest in 8 of 10 crystals (whose spectra we took from memory), and no efficiency was set against a measured one."}, "notes": ["Strongest means of largest area. Widths aren't calculated, and a narrow line may stand taller.", "Only a few kinds of bond are examined in naming a mode's motion, so it may also stretch others.", "The remaining notes are on the crystal's structure and ground state.", "The gap in r²SCAN is typically 20 to 30% too narrow, by our tests."], "caution": "Some of these results are doubtful; see the notes after them.", "structure": {"cell": {"a": 6.251, "b": 10.829, "c": 6.247, "beta": 109.48}, "sites": [["Sr", "2a", 0, 0, 0], ["Sr", "4g", 0, 0.3349, 0], ["Sr", "4h", 0, 0.1669, 0.5], ["Ca", "2d", 0, 0.5, 0.5], ["O", "4i", 0.2581, 0, 0.744], ["O", "8j", 0.2436, 0.3383, 0.7456]], "relaxed_in": "r²SCAN", "starting_structure": "a calculated one from the Alexandria database"}, "values": {"lines_allowed_by_symmetry": 15, "strongest_line_cm-1": 358, "strongest_line_percent_of_area": 23, "strongest_line_efficiency_1e-9_per_cm_per_sr": 0.67, "total_efficiency_1e-9_per_cm_per_sr": 2.9, "lines": [{"frequency_cm-1": 121, "symmetry": "Bg", "area_percent_of_strongest": 30, "kinetic_energy_and_motion": "Sr 100%"}, {"frequency_cm-1": 133, "symmetry": "Bg", "area_percent_of_strongest": 8, "kinetic_energy_and_motion": "Sr 100%"}, {"frequency_cm-1": 156, "symmetry": "Ag", "area_percent_of_strongest": 57, "kinetic_energy_and_motion": "Sr 100%"}, {"frequency_cm-1": 174, "symmetry": "Bg", "area_percent_of_strongest": 1, "kinetic_energy_and_motion": "Sr 100%"}, {"frequency_cm-1": 186, "symmetry": "Ag", "area_percent_of_strongest": 46, "kinetic_energy_and_motion": "Sr 99%"}, {"frequency_cm-1": 194, "symmetry": "Bg", "area_percent_of_strongest": 12, "kinetic_energy_and_motion": "Sr 98%"}, {"frequency_cm-1": 231, "symmetry": "Bg", "area_percent_of_strongest": 50, "kinetic_energy_and_motion": "O 98%"}, {"frequency_cm-1": 246, "symmetry": "Ag", "area_percent_of_strongest": 15, "kinetic_energy_and_motion": "O 99%"}, {"frequency_cm-1": 293, "symmetry": "Bg", "area_percent_of_strongest": 2, "kinetic_energy_and_motion": "O 100%; stretches Sr–O"}, {"frequency_cm-1": 297, "symmetry": "Ag", "area_percent_of_strongest": 3, "kinetic_energy_and_motion": "O 100%; stretches Sr–O"}, {"frequency_cm-1": 298, "symmetry": "Bg", "area_percent_of_strongest": 15, "kinetic_energy_and_motion": "O 100%; stretches Sr–O"}, {"frequency_cm-1": 310, "symmetry": "Bg", "area_percent_of_strongest": 11, "kinetic_energy_and_motion": "O 100%; stretches Sr–O"}, {"frequency_cm-1": 358, "symmetry": "Ag", "area_percent_of_strongest": 100, "kinetic_energy_and_motion": "O 100%"}, {"frequency_cm-1": 374, "symmetry": "Ag", "area_percent_of_strongest": 5, "kinetic_energy_and_motion": "O 100%; stretches Sr–O"}, {"frequency_cm-1": 443, "symmetry": "Ag", "area_percent_of_strongest": 75, "kinetic_energy_and_motion": "O 100%; stretches Sr–O"}], "optical_modes_by_where_symmetry_allows_them": {"Raman": "7Ag + 8Bg", "infrared": "7Au + 11Bu"}, "mean_electronic_permittivity": 3.52}, "ground_state": {"method": "r²SCAN", "program": "dft", "energy_above_hull_meV_per_atom": 17, "magnetic_order": "none"}, "notes_on_the_results": {"notes": ["The line at 443 cm⁻¹ is 75% as strong as the strongest, so the calculation's error could make them change places.", "In the vibration at 358 cm⁻¹, with the largest move of an atom taken as 0.1 Å, the first-order changes of length include +0.08 to +0.09 Å for Ca–O (2.48 to 2.49 Å long) and −0.09 to +0.03 Å for Sr–O (2.54 to 2.63 Å long, and changing most at 2.63).", "For the three strongest lines, the sites with at least 15% of the kinetic energy are: O2 (70%) and O1 (30%) in the Ag line at 358 cm⁻¹; O2 (65%) and O1 (35%) in the Ag line at 443 cm⁻¹; Sr2 (52%) and Sr3 (48%) in the Ag line at 156 cm⁻¹. An element's sites are numbered in the structure's order.", "A separate calculation of its harmonic spectrum, by frozen waves, found no imaginary mode at its own wavevectors."]}, "run_times": {"this_property": ["r²SCAN DFPT Γ-point phonons, permittivity and Born charges with their ground state (12 atoms, 60 k-points, further k-points of its own for the field's response): 27 s on 16 vCPUs (AMD EPYC).", "r²SCAN DFPT Raman tensors and χ⁽²⁾ with their ground state (12 atoms, 3×3×3 k-mesh, 4×4×4 k-mesh for the density and further k-points of its own for the field's response): 61 s on 16 vCPUs (AMD EPYC).", "Together these used 23 vCPU-minutes."]}}